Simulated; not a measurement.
{"material": "amorphous Si₇₄Al₂₆ oxynitride with 8% N", "nominal_atomic_percent": {"Al": 9.29, "N": 5.14, "O": 59.12, "Si": 26.45}, "how_its_cells_were_made": "The learned potential PET-MAD-S 1.6 cooled 6 melts of about 98 atoms (starting temperature 4000 to 4400 K) at 87 to 97 K/ps, with its pressure corrected to DFT's, to 45% of their starting temperature, and then to 300 K in a few ps. VASP, in r²SCAN+rVV10 without spin, then relaxed each glass's atoms and volume at 0 K. Springs kept the hot anions from pairing. So fast a quench leaves more disorder than a real glass has, and the composition may really crystallise or unmix.", "cell": "Number 6 of 6. One cell's values scatter about the glass's.", "atoms_in_the_cell": {"Al": 9, "N": 5, "O": 58, "Si": 26}, "structure": {"method": "A learned potential's quench, last relaxed in r²SCAN+rVV10 by our DFT code.", "cubic_cell_side_angstrom": 11.09, "positions_angstrom": {"Al": [[5.59, 2.08, 10.85], [4.39, 1.62, 8.54], [8.47, 1.94, 10.26], [4.3, 8.86, 5.05], [0.31, 8.49, 10.54], [2.92, 10.24, 3.38], [2.79, 5.92, 5.51], [6.73, 10.97, 5.37], [2.71, 3.2, 3.72]], "N": [[3.1, 10.45, 5.22], [5.93, 9.29, 5.66], [3.21, 5.32, 7.16], [7.21, 2.69, 0.23], [9.77, 1.22, 0.22]], "O": [[2.39, 4.36, 9.54], [9.56, 9.26, 6.13], [1.53, 9.21, 3.52], [1.5, 0.32, 7.11], [3.85, 4.69, 0.59], [2.74, 0.46, 2.36], [9.66, 0.67, 6.93], [0.24, 1.46, 9.06], [3.03, 1.99, 4.82], [4.55, 6.48, 2.55], [3.88, 8.04, 0.67], [10.33, 7.28, 11.06], [10.31, 8.19, 2.75], [8.5, 9.73, 0.96], [7.79, 7.45, 10.81], [6.21, 4.79, 1.59], [0.13, 10.92, 5.01], [4.39, 1.29, 6.91], [10.73, 10.57, 2.07], [0.45, 5.12, 7.88], [5.01, 7.46, 7.49], [8.38, 11.05, 4.68], [8.64, 5.12, 0.67], [1.08, 8.92, 6.43], [7.43, 7.18, 6.6], [1.91, 8.38, 9.84], [10.14, 4.09, 4.43], [1.81, 4.69, 4.73], [4.26, 9.07, 3.14], [6.07, 5.08, 7.22], [5.4, 0.68, 4.56], [4.75, 3.11, 9.59], [1.46, 1.24, 0.31], [8.85, 6.16, 3.5], [1.72, 2.96, 7.41], [10.77, 7.09, 5.15], [8.11, 0.2, 9.25], [7.48, 4.72, 5.08], [1.17, 3.22, 2.88], [1.27, 8.76, 1.04], [4.68, 5.7, 9.4], [3.46, 7.37, 5.08], [4.2, 1.68, 0.67], [10.81, 10.23, 10.58], [3.18, 10.41, 0.03], [4.09, 4.01, 3.11], [0.3, 5.82, 2.94], [8.56, 2.49, 8.59], [2.82, 1.28, 9.12], [6.38, 9.75, 10.68], [6.7, 9.32, 8.21], [6.33, 8.31, 1.74], [8.98, 5.19, 6.98], [10.41, 7.39, 7.75], [7.06, 0.75, 6.93], [5.64, 0.74, 9.48], [9.32, 5.65, 9.4], [8.2, 3.64, 2.73]], "Si": [[6.65, 10.5, 9.28], [3.9, 4.47, 10.1], [9.73, 10.73, 0.81], [8.64, 4.6, 3.95], [9.03, 6.37, 10.8], [4.04, 0.91, 5.4], [0.16, 0.9, 10.54], [10.72, 8.18, 6.36], [10.08, 5.8, 7.99], [1.46, 10.41, 5.87], [7.58, 4.0, 1.26], [0.42, 9.21, 2.42], [8.36, 1.12, 7.76], [2.93, 0.74, 0.8], [4.67, 4.96, 1.98], [6.31, 8.33, 6.95], [4.74, 5.89, 7.78], [7.27, 8.76, 0.51], [10.31, 6.84, 3.6], [1.94, 4.47, 7.97], [1.59, 1.52, 8.14], [2.69, 8.9, 0.06], [0.49, 4.4, 3.71], [9.68, 10.81, 5.59], [7.47, 5.54, 6.5], [4.78, 7.98, 2.03]]}}, "density": {"method": "The volume that VASP's r²SCAN+rVV10 gave after the learned potential's quench.", "known_error": "It was 4% from the measured density (root mean square) in 45 oxide glasses and dense films.", "g_per_cm3": 2.4}, "thermal_conductivity": {"method": "Calculated by the harmonic theory of Allen and Feldman, in r²SCAN+rVV10 without spin, by our plane-wave PAW DFT code. That relaxed the cell's atoms again at its volume, to 0.003 eV/Å, and found its force constants by perturbation theory, at 500 eV and Γ. They were interpolated to 4×4×4 wavevectors, with the long-ranged forces of the Born charges. A mode's diffusivity sums its couplings to the others by the heat flux, and we gave that sum's delta function a Gaussian's standard deviation of 1.5 meV, which is four spacings of the lower half of the modes. The modes have Bose–Einstein statistics, and the structure is frozen at every temperature. Anharmonicity, the long free paths of sound waves, any electrons' heat and a film's interfaces are left out.", "known_error": "It usually reads low, and it failed its check on films. For about 55 bulk oxide glasses at room temperature, it gave a median 0.8 of the measured value, and 0.65 to 1.1 for eight in ten. About a quarter of those were measured as diffusivities, which we multiplied by our own heat capacities. For 19 oxide and nitride films the median was 0.8 too, but that range was 0.5 to 1.6, and it predicted the changes between one laboratory's films no better than assuming none. In–Zn and In–Ga–Zn oxides read 0.45 to 0.75, and no oxide of Hf or Zr could be checked. Other temperatures are nearly unchecked, and the cold values can be much lower still, as Si₃N₄'s was at 100 K.", "at_300_k_w_per_m_k": 0.892, "along_x_y_and_z_at_300_k_w_per_m_k": [1.09, 0.773, 0.808], "by_temperature_w_per_m_k": {"100 K": 0.416, "150 K": 0.597, "200 K": 0.726, "250 K": 0.821, "300 K": 0.892, "400 K": 0.989, "500 K": 1.05, "600 K": 1.09}}, "dielectric_response": {"method": "Perturbation theory in r²SCAN+rVV10 by our DFT code, on a shifted 2×2×2 mesh, with the ions' part from the harmonic modes at Γ. One soft mode can dominate that part in a cell.", "known_error": "These weren't themselves checked against measurements. In 356 oxide cells both constants were a median 2% above those of a method in VASP, whose static constant erred by about 25% against measured oxides. That one was 1.6 to 1.8 times too high for five of nine films with much La or Zr, and only 0.4 to 0.6 of the four highest measured constants, those of Nb₂O₅, SrTa₂O₆, LaLuO₃ and a bismuth borate.", "electronic_dielectric_constant": 2.37, "static_dielectric_constant": 4.73, "mean_born_charges_e": {"Al": 2.56, "N": -1.95, "O": -1.65, "Si": 3.17}}, "run_times": ["r²SCAN+rVV10 relaxation, perturbation theory with a field and Allen–Feldman sums in our DFT code (98 atoms): 459 s on 16 vCPUs (AMD EPYC)."]}